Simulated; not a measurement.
{"formula": "Pr2HfS5", "space_group": "Pnma", "property": "electric field gradients and quadrupole couplings", "method": {"name": "r²SCAN", "program": "our DFT code", "known_error": "In our tests on 74 crystals, 83 quadrupole couplings of various elements lay typically 10% from the measured ones, and within 25% four times in five, though small ones can be far off."}, "notes": ["The gradients are for atoms at rest. Vzz is the tensor's principal value of largest size. A coupling is the size of eQVzz/h, for the isotope's tabulated quadrupole moment Q (Stone, IAEA, INDC(NDS)-0833, 2021). A site's number counts its element's sites in the structure's order.", "Spin–orbit coupling is left out, which can move the gradients at and beside Hf. In our tests it moved some heavy elements' by next to nothing, and Bi's in Bi₂Se₃ by over half.", "Any hyperfine field from the 4f moments of Pr is left out.", "The remaining notes are on the crystal's structure and ground state.", "Pr is calculated as trivalent, with its 4f electrons held in the core, so their moment and levels are left out. Its PAW file is pslibrary's, regenerated with an added f projector that was set by agreement with VASP.", "The gap in r²SCAN is typically 20 to 30% too narrow, by our tests.", "The ground state's values with spin–orbit coupling are our DFT code's without it, plus the changes that VASP finds in r²SCAN, since our DFT code can't add it with our PAW files that hold 4f electrons in the core."], "caution": "Some of these results are doubtful; see the notes after them.", "structure": {"cell": {"a": 11.625, "b": 8.07, "c": 7.413}, "sites": [["Pr", "8d", 0.1745, 0.0004, 0.0426], ["Hf", "4c", 0.4925, 0.25, 0.0719], ["S", "4c", 0.205, 0.25, 0.3293], ["S", "4c", 0.3148, 0.25, 0.8502], ["S", "4c", 0.4947, 0.25, 0.4401], ["S", "8d", 0.0807, 0.0342, 0.6681]], "relaxed_in": "r²SCAN", "starting_structure": "a calculated one from the Materials Project"}, "values": {"sites": {"Pr": {"Vzz_1e21_V_per_m2": null}, "Hf": {"Vzz_1e21_V_per_m2": -12.2, "asymmetry": 0.92, "isotope": "177Hf", "quadrupole_coupling_size_MHz": 994, "highest_NQR_line_MHz": 194}, "S1": {"Vzz_1e21_V_per_m2": 2.08, "asymmetry": 0.64, "Vzz_axis": "along b", "isotope": "33S", "quadrupole_coupling_size_MHz": 3.48, "highest_NQR_line_MHz": 1.86}, "S2": {"Vzz_1e21_V_per_m2": -1.15, "asymmetry": 0.95, "Vzz_axis": "along a", "isotope": "33S", "quadrupole_coupling_size_MHz": 1.93, "highest_NQR_line_MHz": 1.1}, "S3": {"Vzz_1e21_V_per_m2": -0.94, "asymmetry": 0.13, "Vzz_axis": "along b", "isotope": "33S", "quadrupole_coupling_size_MHz": 1.58, "highest_NQR_line_MHz": 0.793}, "S4": {"Vzz_1e21_V_per_m2": 2.4, "asymmetry": 0.7, "Vzz_axis": "at 81° to its shortest bond (to Hf)", "isotope": "33S", "quadrupole_coupling_size_MHz": 4.03, "highest_NQR_line_MHz": 2.17}}}, "ground_state": {"method": "r²SCAN", "program": "our DFT code", "energy_above_hull_meV_per_atom": 0, "magnetic_order_without_4f_moments": "none"}, "notes_on_the_results": {"notes": ["In 10²¹ V/m², Vzz comes out as +7.09 (asymmetry 0.23) at Pr. That isn't given as a value, since the 4f electrons are frozen as a round shell, which leaves out their own gradient.", "By Löwdin's projections, S1's p orbital along the axis of Vzz holds 1.56 electrons, and the two across it 1.59 each on average; S2's p orbital along the axis of Vzz holds 1.60 electrons, and the two across it 1.59 each on average; S4's p orbital along the axis of Vzz holds 1.56 electrons, and the two across it 1.59 each on average. These counts move charge from anions to cations, so they compare only between sites with like neighbours, and to about 0.03 electron. In our tests an imbalance of under 0.2 electron followed the gradient poorly.", "Where the asymmetry is near 1, Vzz's sign and axis say little."]}, "run_times": {"this_property": ["Our DFT code, r²SCAN single point with electric field gradients (32 atoms, 72 k-points): 24 s on 16 vCPUs (AMD EPYC).", "Our DFT code, r²SCAN single point (32 atoms, 72 k-points): 37 s on 16 vCPUs (AMD EPYC).", "Together these used 16 vCPU-minutes."]}}